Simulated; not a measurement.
{"material": "Al0.75Sc0.25N with B on 8.33% of the cation sites, as a (0001) film at +1% biaxial strain", "series": ["Wurtzites with 4 B on cation sites, in a cell of 48 formula units, as a film at +1% strain: the host changes", "Al0.75Sc0.25N with 4 B on cation sites, in a cell of 48 formula units, as a film: the strain changes", "Al0.75Sc0.25N with 4 X on cation sites, in a cell of 48 formula units, as a film at +1% strain: the element X changes", "Al0.75Sc0.25N with n B on cation sites, in a cell of 48 formula units, as a film at +1% strain: the number n changes"], "method": "Plane-wave PAW DFT in our DFT code, with static nuclei, in a neutral periodic cell of 48 formula units, Al32Sc12B4N48. Structures were searched with the learned potential PET-MAD, which also proposed the steps, and relaxed on r²SCAN+rVV10's forces at the k-point (¼, ¼, ¼). Values in r²SCAN, PBEsol and LDA are each relaxed again in that functional, on its own lattice, and HSE06's are single points on the r²SCAN+rVV10 structures. Energies, gaps and charges are taken on four k-points that include Γ, after a search for lower electronic states, which also tries spin in the main method, and in the others if the gap is narrow. A gap is between the last filled and the first empty level there, a defect's included. The smooth cutoff is centred at 570 eV, or 510 eV in HSE06. The film is a bulk cell with no surfaces, whose plane is held at this strain from the same composition's stress-free wurtzite phase (positive is tensile). Its height is free. The cations are in one fixed quasi-random arrangement. Coordinations are Hoppe's effective ones, with their weighted bond lengths. The dopants' and vacancies' sites aren't searched again in the reversed state, so it can differ in energy. Uniform reversal is a climbing elastic band on which the columns of atoms along c are held in step. The atoms are otherwise free. A barrier is its top over the starting state. That top wasn't tested for a second unstable direction, so a lower way may lie beside it. The polarisation is half the charge that a reversal moves along c, by Berry phases. Those phases, and the images' and the reversed state's energies, are at (¼, ¼, ¼). The steepest slope is the field along c at which the band's own path would run downhill throughout. Nothing is relaxed in a field, so it only estimates the intrinsic coercive field. Real films switch by nuclei and moving walls, at lower fields. The free path holds no atoms, and its barrier depends on the cell's size. It was searched with PET-MAD, on which its way between the saddles rests. The other methods have only the saddle that is highest in the main one.", "known_errors": ["The checks against measurements give mean differences, for r²SCAN+rVV10 unless another method is named. Our marks were set beforehand. A value's is in brackets, and changes between compositions or stresses have to be within 50% of their size, with 80% going the right way.", "The polarisation, against the remanent one of AlScN, AlBN, AlYN, AlGdN, GaScN and ZnMgO films: 7% off on 15 values (mark 10%); the changes are 37% off; 6 of 6 go the right way. This met our marks.", "The steepest slope of a uniform reversal's energy against its polarisation, in stress-free cells, against alloy films' coercive fields: 4.0 times as large on 9 values (mark 50%). This missed our marks. In clamped AlScN it's 6 times. Films switch by nuclei and moving walls.", "That slope's relative changes, against those of coercive fields: the changes are 39% off; 12 of 14 go the right way. This met our marks.", "Barriers have no measured values. Other dopants weren't checked, nor the effects of vacancies.", "VASP's r²SCAN+rVV10 differs by 1% on 6 barriers (of 228 meV per formula unit on average).", "In undoped crystals, on 24 barriers (of 409 meV per formula unit on average), the differences from the RPA are 3% for r²SCAN+rVV10, 4% for r²SCAN, 8% for PBEsol, 4% for LDA and 2% for HSE06.", "The free path is searched twice, the second time harder, and the lower sound one is kept. ", "Our DFT code warns that the Berry phases' mesh is coarse, but 2×2×4 k-points changed 7 polarisations by 0.2% at most.", "Another quasi-random arrangement of the dopants changed 12 uniform barriers by 4% on average, and 19 meV per formula unit at most."], "starting_state": {"r²SCAN+rVV10": {"a_A": 3.238, "c_A": 4.905, "c_over_a": 1.515, "mean_u": 0.3899, "least_and_most_buckling_of_a_column_A": [0.28, 0.87], "volume_per_cation_site_A3": 22.27, "by_element": {"Al": {"coordination": 3.9, "bond_A": 1.904, "bader_charge_e": 2.49}, "B": {"coordination": 2.9, "bond_A": 1.509, "bader_charge_e": 2.25}, "Sc": {"coordination": 4.0, "bond_A": 2.083, "bader_charge_e": 1.89}, "N": {"coordination": 3.2, "bond_A": 1.839, "bader_charge_e": -2.32}}, "mean_stress_in_the_plane_GPa": 3.1}, "gap_eV": {"r²SCAN+rVV10": 2.44, "HSE06": 3.28}}, "uniform_reversal": {"by the layered hexagonal structure": {"motion": "Each buckled layer flattens, and buckles the other way.", "barrier_meV_per_formula_unit": {"r²SCAN+rVV10": 171.3, "r²SCAN": 181.2, "PBEsol": 138.0, "LDA": 132.4, "HSE06": 173.0}, "polarisation_uC_per_cm2": {"r²SCAN+rVV10": 116.1, "r²SCAN": 116.6, "PBEsol": 114.5, "LDA": 115.3}, "steepest_slope_as_a_field_there_and_back_MV_per_cm": {"r²SCAN+rVV10": [17.5, 22.2], "r²SCAN": [17.9, 20.6], "PBEsol": [14.7, 17.0], "LDA": [15.2, 16.8]}, "reversed_state's_energy_meV_per_formula_unit": {"r²SCAN+rVV10": 11.4, "r²SCAN": 13.5, "PBEsol": 6.8, "LDA": 4.7}, "r²SCAN+rVV10": {"anions'_mean_travel_against_the_cations_A": 1.058, "effective_charge_of_an_anion_over_that_travel_e": -3.05, "images": {"charge_switched_uC_per_cm2": [0.0, 4.0, 9.5, 20.8, 42.3, 75.6, 117.8, 147.4, 182.6, 212.3, 225.1, 228.8, 232.3], "energy_meV_per_formula_unit": [0.0, 9.9, 20.0, 41.2, 91.9, 151.9, 171.0, 161.4, 111.8, 35.0, 5.3, 14.2, 11.4], "largest_force_left_eV_per_A": 0.07}}, "top": {"r²SCAN+rVV10": {"a_A": 3.238, "c_A": 4.502, "c_over_a": 1.39, "mean_u": 0.4996, "least_and_most_buckling_of_a_column_A": [-0.02, 0.02], "volume_per_cation_site_A3": 20.44, "by_element": {"Al": {"coordination": 3.8, "bond_A": 1.889, "bader_charge_e": 2.51}, "B": {"coordination": 2.9, "bond_A": 1.523, "bader_charge_e": 2.26}, "Sc": {"coordination": 4.4, "bond_A": 2.078, "bader_charge_e": 1.87}, "N": {"coordination": 3.3, "bond_A": 1.838, "bader_charge_e": -2.33}}, "mean_stress_in_the_plane_GPa": -9.4}, "gap_eV": {"r²SCAN+rVV10": 2.08, "HSE06": 2.91}}}}, "lowest_free_path_found": {"search": "PET-MAD relaxed 10 paths, towards 1 reversed state. The one that was kept, by its r²SCAN+rVV10 top, began as the route by the layered hexagonal structure, taken by single columns. It has 18 high summits in PET-MAD, of which r²SCAN+rVV10 refined 1.", "barrier_meV_per_formula_unit": {"r²SCAN+rVV10": 51.2, "r²SCAN": 52.2, "PBEsol": 42.7, "LDA": 37.4, "HSE06": 49.3}, "r²SCAN+rVV10": {"barrier_eV_per_cell": 2.46, "barrier_over_the_lowest_uniform_one": 0.3, "columns_at_the_top": {"under a fifth of the way": 7, "on their way": 3, "over four fifths of the way": 14}}, "top": {"r²SCAN+rVV10": {"a_A": 3.238, "c_A": 4.841, "c_over_a": 1.495, "mean_u": 0.5302, "least_and_most_buckling_of_a_column_A": [-0.76, 0.75], "volume_per_cation_site_A3": 21.98, "by_element": {"Al": {"coordination": 3.9, "bond_A": 1.895, "bader_charge_e": 2.5}, "B": {"coordination": 3.2, "bond_A": 1.54, "bader_charge_e": 2.24}, "Sc": {"coordination": 4.1, "bond_A": 2.085, "bader_charge_e": 1.89}, "N": {"coordination": 3.3, "bond_A": 1.853, "bader_charge_e": -2.32}}, "mean_stress_in_the_plane_GPa": 0.4}, "gap_eV": {"r²SCAN+rVV10": 2.99, "HSE06": 3.87}}}, "changes": {"from": "Al0.75Sc0.25N with B on 8.33% of the cation sites, as a (0001) film at 0% biaxial strain", "the barrier to uniform reversal by the layered hexagonal structure, in meV per formula unit": {"r²SCAN+rVV10": -34.7, "PBEsol": -34.6, "LDA": -36.3, "HSE06": -33.4, "methods_agree_on_the_sign": "yes among these, but there is no value in r²SCAN", "note": "The other case's record lists a doubt on this."}, "the barrier on the lowest free path found, in meV per formula unit": {"r²SCAN+rVV10": -4.6, "r²SCAN": -4.0, "PBEsol": -7.3, "LDA": -11.3, "HSE06": -4.7, "methods_agree_on_the_sign": "yes"}, "the polarisation that reverses by the layered hexagonal structure, in μC/cm²": {"r²SCAN+rVV10": -6.1, "r²SCAN": -5.8, "PBEsol": -6.5, "LDA": -6.8, "methods_agree_on_the_sign": "yes"}}, "r²SCAN+rVV10_structure_at_the_top_by_the_layered_hexagonal_structure": {"cell_A": [[9.714, 0.0, 0.0], [0.0, 11.217, 0.0], [0.0, 0.0, 9.005]], "fractional_positions": {"Al": "0.9945 0.0081 0.9708; 0.1544 0.2578 0.9913; 0.9948 0.1642 0.2182; 0.1537 0.4273 0.2192; 0.9961 0.0035 0.4736; 0.1544 0.2526 0.4501; 0.9908 0.1815 0.7242; 0.9861 0.4961 0.9566; 0.1582 0.9180 0.2233; 0.9947 0.4994 0.4866; 0.1546 0.7493 0.4783; 0.9948 0.6599 0.7205; 0.1604 0.9222 0.7241; 0.3299 0.1704 0.2221; 0.5031 0.4123 0.2365; 0.5055 0.2484 0.4763; 0.3267 0.4914 0.9789; 0.5065 0.7293 0.9625; 0.5039 0.9151 0.2254; 0.5049 0.7437 0.4816; 0.5080 0.9081 0.7197; 0.8283 0.2634 0.9812; 0.6697 0.1602 0.2242; 0.6737 0.9966 0.4761; 0.8335 0.2514 0.4598; 0.6770 0.1707 0.7208; 0.8332 0.7390 0.9524; 0.8444 0.9091 0.2265; 0.6802 0.4954 0.4714; 0.8402 0.7486 0.4888; 0.6831 0.6552 0.7109; 0.8394 0.9181 0.7181", "B": "0.1417 0.4061 0.7202; 0.0024 0.6761 0.2234; 0.8435 0.4103 0.7080; 0.6720 0.5037 0.9775", "Sc": "0.1486 0.7482 0.9735; 0.3370 0.9992 0.9716; 0.5081 0.2614 0.9770; 0.3346 0.9985 0.4751; 0.3209 0.1816 0.7230; 0.5165 0.4257 0.7194; 0.3268 0.6642 0.2246; 0.3199 0.4866 0.4719; 0.3218 0.6594 0.7255; 0.6750 0.9914 0.9699; 0.8407 0.4281 0.2243; 0.6790 0.6667 0.2290", "N": "0.9977 0.0037 0.2216; 0.1588 0.2466 0.2209; 0.9950 0.1664 0.4748; 0.1407 0.4116 0.4370; 0.9982 0.0124 0.7237; 0.1427 0.2775 0.7217; 0.9907 0.1751 0.9684; 0.1503 0.4201 0.0048; 0.0079 0.5452 0.2184; 0.1349 0.7500 0.2267; 0.9986 0.6602 0.5091; 0.1522 0.9132 0.4697; 0.9961 0.4706 0.7196; 0.1537 0.7599 0.7239; 0.9845 0.6517 0.9293; 0.1544 0.9269 0.9776; 0.3354 0.9998 0.2241; 0.5031 0.2457 0.2267; 0.3283 0.1836 0.4712; 0.5117 0.4123 0.4819; 0.3352 0.9927 0.7211; 0.5130 0.2494 0.7239; 0.3201 0.1813 0.9732; 0.5280 0.4444 0.9696; 0.3358 0.4820 0.2202; 0.5014 0.7556 0.2240; 0.3279 0.6729 0.4740; 0.5152 0.9076 0.4836; 0.2818 0.4732 0.7278; 0.5152 0.7359 0.7213; 0.3349 0.6562 0.9719; 0.5050 0.8920 0.9628; 0.6724 0.9931 0.2274; 0.8319 0.2426 0.2193; 0.6703 0.1633 0.4740; 0.8424 0.4120 0.4540; 0.6739 0.0019 0.7195; 0.8309 0.2751 0.7206; 0.6792 0.1687 0.9715; 0.8054 0.4312 0.9832; 0.6563 0.4954 0.2519; 0.8709 0.7447 0.2253; 0.6742 0.6654 0.4765; 0.8378 0.9140 0.4729; 0.7195 0.4915 0.6939; 0.8307 0.7548 0.7191; 0.6738 0.6402 0.9678; 0.8503 0.9013 0.9727"}}, "run_times": ["one route's r²SCAN+rVV10 relaxations and elastic bands in our DFT code, with starts and steps from PET-MAD (96 atoms): 697 s on 8 vCPUs (Intel Xeon).", "a search for paths with PET-MAD, and its r²SCAN+rVV10 saddles in our DFT code, 2 runs (96 atoms): 3,341 to 5,632 s each on 16 vCPUs (AMD EPYC, Intel Xeon).", "r²SCAN+rVV10 single points in our DFT code, with a search for lower electronic states and Bader charges (96 atoms): 420 s on 8 vCPUs (AMD EPYC 9755).", "the phases, bands and saddle relaxed again in r²SCAN, in our DFT code, with steps from PET-MAD (96 atoms): 970 s on 8 vCPUs (Intel Xeon).", "r²SCAN single points in our DFT code, with a search for lower electronic states (96 atoms): 172 s on 8 vCPUs (AMD EPYC).", "the phases, bands and saddle relaxed again in PBEsol, in our DFT code, with steps from PET-MAD (96 atoms): 1,186 s on 8 vCPUs (Intel Xeon).", "PBEsol single points in our DFT code, with a search for lower electronic states (96 atoms): 64 s on 8 vCPUs (Intel Xeon).", "the phases, bands and saddle relaxed again in LDA, in our DFT code, with steps from PET-MAD (96 atoms): 961 s on 8 vCPUs (Intel Xeon).", "LDA single points in our DFT code, with a search for lower electronic states (96 atoms): 38 s on 8 vCPUs (AMD EPYC 9755).", "HSE06 single points in our DFT code, with a search for lower electronic states (96 atoms): 26 s on one H100.", "r²SCAN+rVV10 single points in our DFT code, with a search for lower electronic states and Berry phases (96 atoms): 573 s on 8 vCPUs (Intel Xeon).", "r²SCAN single points in our DFT code, with a search for lower electronic states and Berry phases (96 atoms): 355 s on 8 vCPUs (AMD EPYC).", "PBEsol single points in our DFT code, with a search for lower electronic states and Berry phases (96 atoms): 128 s on 8 vCPUs (AMD EPYC).", "LDA single points in our DFT code, with a search for lower electronic states and Berry phases (96 atoms): 114 s on 8 vCPUs (Intel Xeon)."]}